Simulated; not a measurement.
{"formula": "Zn2Pt3O8", "space_group": "C2/m", "property": "effective masses", "method": {"name": "r²SCAN without spin–orbit coupling or phonons, as the bare bands' conductivity masses, averaged over each edge's carriers at 300 K", "program": "The DFT code and BoltzTraP2 26.3.1", "known_error": "We have no test on the edges of a gap that may lie between d levels, whose masses depend strongly on the functional."}, "notes": ["A carrier's mass is the harmonic mean over directions.", "The distance to the next band is the least at one k-point, among the states within 0.1 eV of the edge.", "Spin–orbit coupling on its heavy atoms can change the masses markedly.", "Coordinates of k are in the reciprocal axes of the conventional cell.", "The remaining notes are on the crystal's structure and ground state.", "The gap of an oxide of Zn, Cd, In or tetravalent Sn in r²SCAN is often half the real one."], "caution": "Some of these results are doubtful; see the notes after them.", "structure": {"cell": {"a": 9.559, "b": 6.022, "c": 5.319, "beta": 100.87}, "sites": [["Zn", "4i", 0.3056, 0, 0.9224], ["Pt", "2a", 0, 0, 0], ["Pt", "4h", 0, 0.2509, 0.5], ["O", "4i", 0.1049, 0, 0.3643], ["O", "4i", 0.3935, 0, 0.6225], ["O", "8j", 0.1224, 0.2273, 0.8569]], "relaxed_in": "r²SCAN", "starting_structure": "a calculated one from the Alexandria database"}, "values": {"electron_mass_mₑ": 1.2, "electron_masses_by_direction_mₑ": {"at 18° from the normal to the ab plane": 0.54, "at 18° from a": 2.7, "along b": 3.0}, "electron_density_of_states_mass_mₑ": 2.4, "effective_density_of_conduction_states_at_300_K_per_cm3": 9.4e+19, "conduction_bottom_at": "near k = (0.64, 0, −0.41)", "distance_to_the_next_conduction_band_eV": 0.67, "hole_mass_mₑ": 1.7, "hole_masses_by_direction_mₑ": {"at 5° from c": 1.0, "along b": 2.5, "at 5° from the normal to the bc plane": 2.8}, "hole_density_of_states_mass_mₑ": 1.9, "effective_density_of_valence_states_at_300_K_per_cm3": 6.7e+19, "valence_top_at": "zone-boundary point k = (1, 0, 0)", "distance_to_the_next_valence_band_eV": 0.27}, "ground_state": {"method": "r²SCAN", "program": "dft", "energy_above_hull_meV_per_atom": 40, "magnetic_order": "none"}, "notes_on_the_results": {"notes": ["The gap of these bands, 1.50 eV, is well under HSE06's with spin–orbit coupling, 2.87, so their edges may be other states than the real ones, or have other shapes."]}, "run_times": {"this_property": ["r²SCAN single point with band energies, 5 runs (13 atoms, 64 k-points): from 8 s (bands at 114 k-points) to 14 s (bands at 320 k-points) on 16 vCPUs (AMD EPYC), summing to 57 s.", "r²SCAN single point with band energies (13 atoms, 64 k-points, bands at 1 k-point): 7 s on 4 vCPUs (AMD EPYC).", "BoltzTraP2, band interpolation and Boltzmann transport (13 atoms, 3 bands, 626 irreducible k-points): 8 s on 4 vCPUs (AMD EPYC).", "Together these used 16 vCPU-minutes."]}}